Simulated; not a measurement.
{"formula": "Co3Nb(PO4)4", "space_group": "Pm", "property": "orbital make-up of the electronic states", "method": {"name": "r²SCAN+U (U = 2.3 eV on Co), with Löwdin's projections of the states", "program": "our DFT code", "known_error": "In our tests on eleven compounds of Cr to Ni, VASP's U, which acts on other orbitals than our DFT code's, gave the d states 1 to 9 points more of the valence edge, in one made the lowest empty state another band's, and moved the d states' centre up by up to 0.4 eV and the anion's p down by up to 0.6 in the five where those were compared, while another choice of orbitals often changes a share by 10 to 60% of itself."}, "notes": ["Our DFT code projects the states on free atoms' orbitals, made orthogonal by Löwdin's method, and our own script averages over energy, so counts and shares are approximate.", "A shell's centre is the mean energy of the middle 80% of its filled states, over all its element's atoms, and its marks are the means around their 10% and 90% points. Its count includes its share of the bonds, so a formally empty shell has one too.", "What a shell has below the lowest energy that is counted, as in the 2s bands of N, O and F, is left out, so its count can be short.", "Energies are from the valence-band top, and states are counted down to −12 eV. A shell may have gaps between its marks, so its centre is a mean and needn't be a level. Weight in a distant band can pull a mark far out, and the centre too.", "The U lowers the filled states of the shell that it acts on and raises the empty ones, so these figures depend on its size.", "The shares of the highest filled and the lowest empty state are means over any states that are degenerate with them. Those within 0.3 eV can differ, since a flatter band nearby can outweigh that state.", "The rest of the states lies in shells that aren't named, such as most elements' outer s, or in no orbital, as between the atoms. Most metals' empty p shells aren't projected on, so their neighbours' counts and shares take in part of that weight.", "The remaining notes are on the crystal's structure and ground state.", "In our tests on oxides, the gap in r²SCAN with a U missed measured ones by 0.5 eV on average, and was about as often too wide as too narrow.", "r²SCAN+U can choose the wrong magnetic order, or give one to a crystal that really has none."], "caution": "The crystal's structure or ground state is in some doubt; see the notes after the results.", "structure": {"cell": {"a": 4.913, "b": 5.899, "c": 9.845, "beta": 90.84}, "sites": [["Co", "1a", 0, 0, 0], ["Co", "1a", 0.3856, 0, 0.4825], ["Co", "1b", 0.5191, 0.5, 0.0327], ["Nb", "1b", 0.9048, 0.5, 0.546], ["P", "1a", 0.566, 0, 0.1675], ["P", "1a", 0.8789, 0, 0.6797], ["P", "1b", 0.0536, 0.5, 0.8686], ["P", "1b", 0.319, 0.5, 0.355], ["O", "1a", 0.1777, 0, 0.6517], ["O", "1a", 0.257, 0, 0.1382], ["O", "1a", 0.6046, 0, 0.3209], ["O", "1a", 0.7989, 0, 0.8259], ["O", "1b", 0.1141, 0.5, 0.7065], ["O", "1b", 0.2914, 0.5, 0.2066], ["O", "1b", 0.6156, 0.5, 0.4074], ["O", "1b", 0.7493, 0.5, 0.8704], ["O", "2c", 0.1662, 0.3026, 0.4314], ["O", "2c", 0.1969, 0.2921, 0.9287], ["O", "2c", 0.7112, 0.2025, 0.0985], ["O", "2c", 0.7366, 0.207, 0.6016]], "relaxed_in": "r²SCAN+U (U = 2.3 eV on Co)", "starting_structure": "a calculated one from the Alexandria database"}, "values": {"filled_shells": {"Co 3d": {"electrons_per_atom": 7.0, "centre_eV": -3.65, "lower_mark_eV": -7.1, "upper_mark_eV": -0.7}, "Nb 4d": {"electrons_per_atom": 2.5, "centre_eV": -6.09, "lower_mark_eV": -9.4, "upper_mark_eV": -3.0}, "P 3p": {"electrons_per_atom": 1.0, "centre_eV": -6.24, "lower_mark_eV": -8.1, "upper_mark_eV": -3.1}, "O 2p": {"electrons_per_atom": 5.0, "centre_eV": -4.2, "lower_mark_eV": -7.8, "upper_mark_eV": -1.6}}, "shares_within_0.3_eV_of_the_valence_band_top_percent": {"Co 3d": 72, "O 2p": 26, "P 3p": 1, "the rest": 1}, "shares_within_0.3_eV_of_the_conduction_band_bottom_percent": {"Co 3d": 79, "O 2p": 19, "P 3p": 1, "the rest": 1}, "shares_of_the_highest_filled_state_percent": {"Co 3d": 70, "O 2p": 29, "P 3p": 1, "the rest": 1}, "shares_of_the_lowest_empty_state_percent": {"Co 3d": 80, "O 2p": 18, "P 3p": 1, "Nb 4d": 1, "the rest": 1}}, "ground_state": {"method": "r²SCAN+U", "program": "our DFT code", "energy_above_hull_meV_per_atom": 75, "magnetic_order": "antiferromagnetic", "kind_of_order_is_decided_in_this_method": false}, "notes_on_the_results": {"notes": ["The remaining notes are on the crystal's structure and ground state.", "The electrons with a U may settle in several states, and this is the lowest that a search found in this cell."]}, "run_times": {"this_property": ["Our DFT code, r²SCAN+U single point with density of states (48 atoms, 48 k-points, 384-point k-mesh for the density of states, spin-polarised): 11 min on 16 vCPUs (AMD EPYC)."]}}